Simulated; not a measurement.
{"formula": "CsGeI3", "space_group": "R3m", "property": "orbital make-up of the electronic states", "method": {"name": "r²SCAN+rVV10, with Löwdin's projections of the states", "program": "our DFT code", "known_error": "In our tests on 61 crystals, our DFT code and VASP agreed within 0.05 eV on a centre and 1 point on a share nine times in ten, but another choice of orbitals often changes a share by 10 to 60% of itself, and typically moves a centre by 0.1 eV, or by 0.3 for an early metal's d and 0.7 for a metal's p."}, "notes": ["Our DFT code projects the states on free atoms' orbitals, made orthogonal by Löwdin's method, and our own script averages over energy, so counts and shares are approximate.", "A shell's centre is the mean energy of the middle 80% of its filled states, over all its element's atoms, and its marks are the means around their 10% and 90% points. Its count includes its share of the bonds, so a formally empty shell has one too.", "Energies are from the valence-band top, and states are counted down to −17 eV. A shell may have gaps between its marks, so its centre is a mean and needn't be a level. Weight in a distant band can pull a mark far out, and the centre too.", "The shares of the highest filled and the lowest empty state are means over any states that are degenerate with them. Those within 0.3 eV can differ, since a flatter band nearby can outweigh that state.", "The rest of the states lies in shells that aren't named, such as most elements' outer s, or in no orbital, as between the atoms. Most metals' empty p shells aren't projected on, so their neighbours' counts and shares take in part of that weight.", "The empty d shell of Cs isn't projected on, so the other atoms' shares take in part of that weight.", "These states are calculated without spin–orbit coupling, which would split Cs 5p and I 5p."], "caution": "Some of these results are doubtful; see the notes after them.", "structure": {"cell": {"a": 8.323, "c": 10.508}, "sites": [["Cs", "3a", 0, 0, 0], ["Ge", "3a", 0, 0, 0.4681], ["I", "9b", 0.1657, 0.8343, 0.3367]], "relaxed_in": "r²SCAN+rVV10", "starting_structure": "a measured one from the Crystallography Open Database"}, "values": {"filled_shells": {"Cs 5p": {"electrons_per_atom": 6.0, "centre_eV": -8.79, "lower_mark_eV": -8.8, "upper_mark_eV": -8.8}, "Ge 4s": {"electrons_per_atom": 1.9, "centre_eV": -7.44, "lower_mark_eV": -11.6, "upper_mark_eV": -1.4}, "Ge 4p": {"electrons_per_atom": 2.0, "centre_eV": null, "lower_mark_eV": null, "upper_mark_eV": -1.7}, "I 5p": {"electrons_per_atom": 5.3, "centre_eV": -2.61, "lower_mark_eV": -4.6, "upper_mark_eV": -1.6}}, "shares_within_0.3_eV_of_the_valence_band_top_percent": {"I 5p": 57, "Ge 4s": 30, "Ge 4p": 10, "the rest": 2}, "shares_within_0.3_eV_of_the_conduction_band_bottom_percent": {"Ge 4p": 72, "I 5p": 12, "Ge 4s": 2, "the rest": 13}, "shares_of_the_highest_filled_state_percent": {"I 5p": 63, "Ge 4s": 35, "Ge 4p": 1, "the rest": 1}, "shares_of_the_lowest_empty_state_percent": {"Ge 4p": 80, "I 5p": 5, "the rest": 14}}, "ground_state": {"method": "r²SCAN+rVV10", "program": "our DFT code", "energy_above_hull_meV_per_atom": 0, "magnetic_order": "none"}, "notes_on_the_results": {"notes": ["Part of Ge 4p lies far down, among the s bands, which pull its lower mark down to −12.6 eV, and can pull its centre too, which comes out at −4.66 eV, so neither is given as a value.", "The highest energy at which Cs 5p holds most of the states is −8.71 eV, with no empty range between that and the next filled states.", "At the valence-band top the band is so light that few k-points lie near it, so the shares within 0.3 eV of it may be off by 10 points.", "The remaining notes are on the crystal's structure and ground state.", "At its size, the gap in r²SCAN+rVV10 is typically 20 to 40% too narrow, by our tests, and can be under half the real one."]}, "run_times": {"this_property": ["Our DFT code, r²SCAN+rVV10 single point with density of states (5 atoms, 5×5×5 k-mesh, 10×10×10 k-mesh for the density of states): 16 s on 16 vCPUs (AMD EPYC)."]}}